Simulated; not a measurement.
{"formula": "Y3RuIr2", "space_group": "P-3m1", "property": "optical response and colour of a metal", "method": {"name": "r²SCAN", "program": "dft", "known_error": "In our tests on 21 metals, its reflectance near 633 nm missed the measured one by 4 percentage points in the median, but by 19 to 28 in copper, TiN and AuAl₂, and in an earlier test by 38 in VN."}, "notes": ["The spectrum is that of independent particles, without local fields or spin–orbit coupling. The free electrons' damping isn't calculated, but taken as 0.1 eV. The transitions between bands are smeared by 0.1 eV, and their lifetimes, which would smooth peaks and dips, are left out.", "A reflectance is a flat surface's at normal incidence, and the colour is that of its mirror reflection in daylight. They and ε are means over polarisations. The film is free-standing and has that mean ε, and the sunlight is AM1.5G. The sphere is far smaller than the wavelength, and a value for a range is a mean over photon energy. The dip is the lowest clear local minimum from 390 to 750 nm, and its place is only rough.", "The lowest plasmon is taken as the first energy at which ε₁ rises through zero with an ε₂ under 2, or under 5 if that zero is sharp. The strongest peak of energy loss can lie far higher. Over 8 eV ε₁ often grazes zero, so the plasmon can be many eV wide, and another zero could have counted. Its energy hasn't been tested against measurement."], "values": {"unscreened_plasma_energy_of_free_electrons_eV": 5.82, "polarisation_of_plasmon_and_onset": "none, as they are those of the mean ε", "lowest_plasmon_eV": 11.25, "interband_onset_eV": null, "reflectance_percent": {"450 nm": 33, "550 nm": 43, "633 nm": 60, "650 nm": 62}, "permittivity_at_633_nm": {"ε1": -6.4, "ε2": 9.3}, "dip_in_reflectance": {"wavelength_nm": 430, "reflectance_percent": 32}, "interband_ε2": {"0.5 eV": 42, "0.75 eV": 56, "1 eV": 40, "1.25 eV": 23, "1.5 eV": 15, "2 eV": 8.5, "3 eV": 8.0, "5 eV": 12}, "plasmonic_quality_−ε1/ε2_at_633_nm": 0.69, "colour_CIELAB": {"L*": 73, "a*": 8, "b*": 14, "C*": 16}, "sunlight_absorbed_by_an_opaque_piece_percent": 38, "daylight_through_a_10_nm_film_percent": 45, "width_of_hyperbolic_range_eV": 0.0, "absorption_of_a_small_sphere_in_water_um2_per_um3": {"400 to 700 nm": 24, "700 to 1350 nm": 4.9}, "mean_interband_ε2_from_800_to_2500_nm": 36}, "structure": {"cell": {"a": 4.816, "c": 5.901}, "sites": [["Y", "1a", 0, 0, 0], ["Y", "2d", "1/3", "2/3", 0.3337], ["Ru", "1b", 0, 0, 0.5], ["Ir", "2d", "1/3", "2/3", 0.8302]], "relaxed_in": "r²SCAN", "starting_structure": "a guess, made by putting other elements into another crystal's structure, and relaxing or resizing it with learned potentials"}, "ground_state": {"method": "r²SCAN", "program": "dft", "energy_above_hull_meV_per_atom": 21, "magnetic_order": "none"}, "notes_on_the_results": {"notes": ["The free electrons' plasma energy is 5.82 eV (5.8 across c and 5.9 along c). The mean ε₁ first rises through zero at 2.40 eV, but with an ε₂ of 8.5 that is too damped to count as a plasmon. The lowest zero that is sharp, or has little loss, is the plasmon at 11.25 eV.", "Up to 8 eV, the mean ε₂ of the transitions between bands has local peaks of 56 at 0.8 eV, 15 at 4.6 eV and 8.7 at 6.6 eV. It is already over 1 at 0.3 eV, the lowest energy that is looked at, so no onset is given. A clear window, in which it stays under 1 just above the plasmon, is looked for only where the plasmon lies under 5 eV.", "Between 0.5 and 5 eV, a small sphere of it in water absorbs with its most prominent peak at 2.18 eV, where its cross-section for each volume is 28 μm² per μm³ and ε is −2.5 + 7.9i. By 5 eV that cross-section has risen further, to 45. The sphere's plasmon needs ε₁ near −3.5 and a small ε₂.", "From 4.57 eV to 4.64 eV, ε₁ is negative for one polarisation and positive for another, and that is the widest of several such stretches. But to count as hyperbolic it has to be larger in size than ε₂ in both, and no such range is 0.05 eV wide. Within that stretch it comes nearest at 4.61 eV, where ε is 0.62 + 15i across c and −0.59 + 15i along c."]}, "run_times": {"this_property": ["r²SCAN single point with independent-particle optics (6 atoms, 486 k-points, 107 bands, k·p interpolation between the k-points): 68 s on 4 vCPUs (AMD EPYC)."]}}